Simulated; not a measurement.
{"formula": "Ba3In2Sn3", "space_group": "Cmcm", "property": "Bader charges", "method": {"name": "r²SCAN, with Bader's analysis of the density", "program": "our DFT code", "known_error": "In our tests on over 100 crystals, our DFT code's and VASP's mean charges of an element differed by 0.01 e in the median, and by about 0.3 e at most, in perchlorates, where our DFT code's match a calculation with all the electrons."}, "notes": ["Sites are numbered by element in the order of the structure's list, and are given only where an element's atoms differ by 0.05 e or more.", "A Bader charge is not an oxidation state: in a salt it's usually smaller, and in an alloy it also counts how the atoms share the space.", "Our own script averages the atoms' charges, and gives any maximum of the density on a bond between two like atoms of a non-metal or metalloid to those atoms.", "Electrons between the atoms, as in an electride, count as an atom's unless the density has a maximum there.", "The values leave out spin–orbit coupling."], "values": {"mean_charges_e": {"Ba": 1.19, "In": -0.28, "Sn": -1.0}, "charges_of_unlike_sites_e": {"Sn1": -1.29, "Sn2": -0.86}, "mean_basin_volumes_Å3": {"Ba": 31.4, "In": 31.1, "Sn": 41.4}}, "structure": {"cell": {"a": 5.024, "b": 13.225, "c": 16.904}, "sites": [["Ba", "4c", 0, 0.1566, 0.25], ["Ba", "8f", 0, 0.4319, 0.1063], ["In", "8f", 0, 0.2613, 0.5977], ["Sn", "4c", 0, 0.8624, 0.25], ["Sn", "8f", 0, 0.1316, 0.0472]], "relaxed_in": "r²SCAN", "starting_structure": "a calculated one from the Alexandria database"}, "ground_state": {"method": "r²SCAN", "program": "our DFT code", "energy_above_hull_meV_per_atom": 43, "magnetic_order": "none"}, "run_times": {"this_property": ["Our DFT code, r²SCAN single point with Bader charges (16 atoms, 160 k-points): 41 s on 16 vCPUs (Intel Xeon)."]}}